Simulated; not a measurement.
{"material": "amorphous Lu₀.₉Ga₀.₁O₁.₅ on GaN", "family": "amorphous insulators on GaN and silicon carbide", "design": {"channel": "GaN", "host": "Lu", "guest": "Ga", "share": 0.1, "nitrogen": 0}, "what": "one periodic stack of amorphous Lu₀.₉Ga₀.₁O₁.₅ and GaN(0001), with two interfaces", "formula": "Ga124Lu38H18N120O72", "method": "Quenched from the melt with the learned potential PET-MAD, and partly relaxed in r²SCAN with the channel's inner planes held. The barriers use this stack's line-up, HSE06 edges for the channel, and dielectric-dependent PBE0 edges for the vibrating glass. The channel is two mirrored halves, whose backs are capped with hydrogen and face each other across a gap.", "check_against_measurements": {"summary": "Barriers for holes were compared with 18 photoemission values from three groups, mostly of simple oxides on GaN. A change of insulator within one group's values was 0.63 eV off, against 1.03 eV for predicting no change, but among the metal oxides alone it was hardly better than predicting no change. Barriers for electrons failed the same check (1.6 eV off, no better than no change), and oxynitrides, the interface's own dipole and the other properties are unchecked.", "properties": {"barrier for holes": {"bar": "missed, with an error in a change of 0.63 eV, where 0.5 was allowed and predicting no change gives 1.03", "least_change_taken_as_resolved": "0.65 eV"}}, "failed": {"barrier for electrons": "an error in a change of 1.63 eV, against a bar of 0.50 and 1.60 for predicting no change"}}, "known_limit": "Against 12 measured cases on GaN and SiC, ten of this method's conduction edges were within about 0.8 eV, as often high as low. MgO's was about 3 eV too low, and that of an oxide of Al and Ti 1.5 eV too high. So a change in the barrier for electrons between insulators was no better than predicting none.", "caveats": ["By our own rule, a cell is partly crystallised if its cations' strongest Bragg peak is over half a perfect crystal's. Glassy ones have 0.15 to 0.4 of it, and some lie between.", "The hybrid's gaps of these glasses can miss those of real films by about 2 eV either way. Silica's is 9.9 eV against a measured 8.9 (Afanas'ev and Stesmans, 2000), and MgO's barriers on GaN are 2.3 eV for holes and 0.1 for electrons, against a measured 1.2 and 2.8 (Supardan and colleagues, 2019)."], "quench_ps": 13.8, "partly_crystallised": false, "strongest_bragg_peak_of_the_cations": 0.388, "barriers_ev": {"electrons": 1.197, "holes": 1.104}, "r2scan_gap_at_one_k_point_ev": 2.096, "largest_force_left_ev_angstrom": 0.112, "structure_from_learned_potential": {"lattice_angstrom": [[9.567, 5.524, 0.0], [-9.567, 5.524, 0.0], [0.0, 0.0, 44.944]], "sites_fractional": [["Ga", 0.9923, 0.4966, 0.6228], ["Ga", 0.161, 0.8331, 0.6214], ["Ga", 0.993, 0.9949, 0.6247], ["Ga", 0.161, 0.3285, 0.6245], ["Ga", 0.3296, 0.6622, 0.6232], ["Ga", 0.3276, 0.1625, 0.625], ["Ga", 0.4935, 0.494, 0.6254], ["Ga", 0.6588, 0.8267, 0.6253], ["Ga", 0.4938, 0.9948, 0.6253], ["Ga", 0.6599, 0.3255, 0.6247], ["Ga", 0.828, 0.6624, 0.624], ["Ga", 0.8216, 0.1553, 0.6226], ["N", 0.162, 0.6633, 0.6098], ["N", 0.3308, 0.9992, 0.6098], ["N", 0.161, 0.162, 0.6105], ["N", 0.3279, 0.4942, 0.6102], ["N", 0.4955, 0.8299, 0.6101], ["N", 0.4939, 0.3289, 0.6106], ["N", 0.6589, 0.6611, 0.6105], ["N", 0.8259, 0.9913, 0.6099], ["N", 0.659, 0.1608, 0.6094], ["N", 0.8256, 0.4945, 0.6099], ["N", 0.9923, 0.8291, 0.609], ["N", 0.9927, 0.3273, 0.6106], ["Ga", 0.1664, 0.6662, 0.5661], ["Ga", 0.3341, 0.0008, 0.5664], ["Ga", 0.1662, 0.1659, 0.5668], ["Ga", 0.3331, 0.4991, 0.5666], ["Ga", 0.5001, 0.8336, 0.5667], ["Ga", 0.4993, 0.333, 0.5669], ["Ga", 0.6654, 0.666, 0.5669], ["Ga", 0.8324, 0.9983, 0.5665], ["Ga", 0.6654, 0.1661, 0.5664], ["Ga", 0.832, 0.4993, 0.5664], ["Ga", 0.9985, 0.8329, 0.5661], ["Ga", 0.9994, 0.3324, 0.5666], ["N", 0.0, 0.5, 0.5523], ["N", 0.1667, 0.8333, 0.5523], ["N", 0.0, 0.0, 0.5523], ["N", 0.1667, 0.3333, 0.5523], ["N", 0.3333, 0.6667, 0.5523], ["N", 0.3333, 0.1667, 0.5523], ["N", 0.5, 0.5, 0.5523], ["N", 0.6667, 0.8333, 0.5523], ["N", 0.5, 0.0, 0.5523], ["N", 0.6667, 0.3333, 0.5523], ["N", 0.8333, 0.6667, 0.5523], ["N", 0.8333, 0.1667, 0.5523], ["Ga", 0.0, 0.5, 0.5087], ["Ga", 0.1667, 0.8333, 0.5087], ["Ga", 0.0, 0.0, 0.5087], ["Ga", 0.1667, 0.3333, 0.5087], ["Ga", 0.3333, 0.6667, 0.5087], ["Ga", 0.3333, 0.1667, 0.5087], ["Ga", 0.5, 0.5, 0.5087], ["Ga", 0.6667, 0.8333, 0.5087], ["Ga", 0.5, 0.0, 0.5087], ["Ga", 0.6667, 0.3333, 0.5087], ["Ga", 0.8333, 0.6667, 0.5087], ["Ga", 0.8333, 0.1667, 0.5087], ["N", 0.1667, 0.6667, 0.4945], ["N", 0.3333, 1.0, 0.4945], ["N", 0.1667, 0.1667, 0.4945], ["N", 0.3333, 0.5, 0.4945], ["N", 0.5, 0.8333, 0.4945], ["N", 0.5, 0.3333, 0.4945], ["N", 0.6667, 0.6667, 0.4945], ["N", 0.8333, 1.0, 0.4945], ["N", 0.6667, 0.1667, 0.4945], ["N", 0.8333, 0.5, 0.4945], ["N", 0.0, 0.8333, 0.4945], ["N", 1.0, 0.3333, 0.4945], ["Ga", 0.1667, 0.6667, 0.4509], ["Ga", 0.3333, 1.0, 0.4509], ["Ga", 0.1667, 0.1667, 0.4509], ["Ga", 0.3333, 0.5, 0.4509], ["Ga", 0.5, 0.8333, 0.4509], ["Ga", 0.5, 0.3333, 0.4509], ["Ga", 0.6667, 0.6667, 0.4509], ["Ga", 0.8333, 1.0, 0.4509], ["Ga", 0.6667, 0.1667, 0.4509], ["Ga", 0.8333, 0.5, 0.4509], ["Ga", 0.0, 0.8333, 0.4509], ["Ga", 1.0, 0.3333, 0.4509], ["N", 0.0, 0.5, 0.4367], ["N", 0.1667, 0.8333, 0.4367], ["N", 0.0, 0.0, 0.4367], ["N", 0.1667, 0.3333, 0.4367], ["N", 0.3333, 0.6667, 0.4367], ["N", 0.3333, 0.1667, 0.4367], ["N", 0.5, 0.5, 0.4367], ["N", 0.6667, 0.8333, 0.4367], ["N", 0.5, 0.0, 0.4367], ["N", 0.6667, 0.3333, 0.4367], ["N", 0.8333, 0.6667, 0.4367], ["N", 0.8333, 0.1667, 0.4367], ["Ga", 0.0, 0.5, 0.3931], ["Ga", 0.1667, 0.8333, 0.3931], ["Ga", 0.0, 0.0, 0.3931], ["Ga", 0.1667, 0.3333, 0.3931], ["Ga", 0.3333, 0.6667, 0.3931], ["Ga", 0.3333, 0.1667, 0.3931], ["Ga", 0.5, 0.5, 0.3931], ["Ga", 0.6667, 0.8333, 0.3931], ["Ga", 0.5, 0.0, 0.3931], ["Ga", 0.6667, 0.3333, 0.3931], ["Ga", 0.8333, 0.6667, 0.3931], ["Ga", 0.8333, 0.1667, 0.3931], ["N", 0.1667, 0.6667, 0.3789], ["N", 0.3333, 1.0, 0.3789], ["N", 0.1667, 0.1667, 0.3789], ["N", 0.3333, 0.5, 0.3789], ["N", 0.5, 0.8333, 0.3789], ["N", 0.5, 0.3333, 0.3789], ["N", 0.6667, 0.6667, 0.3789], ["N", 0.8333, 1.0, 0.3789], ["N", 0.6667, 0.1667, 0.3789], ["N", 0.8333, 0.5, 0.3789], ["N", 0.0, 0.8333, 0.3789], ["N", 1.0, 0.3333, 0.3789], ["H", 0.3333, 1.0, 0.3562], ["H", 0.1667, 0.1667, 0.3562], ["H", 0.3333, 0.5, 0.3562], ["H", 0.5, 0.8333, 0.3562], ["H", 0.6667, 0.6667, 0.3562], ["H", 0.6667, 0.1667, 0.3562], ["H", 0.8333, 0.5, 0.3562], ["H", 0.0, 0.8333, 0.3562], ["H", 1.0, 0.3333, 0.3562], ["Ga", 0.0048, 0.5064, 0.0091], ["Ga", 0.1687, 0.8417, 0.001], ["Ga", 0.0066, 0.007, 0.9964], ["Ga", 0.1712, 0.3401, 0.9983], ["Ga", 0.3377, 0.6714, 0.0013], ["Ga", 0.3384, 0.1722, 0.9997], ["Ga", 0.5014, 0.5048, 1.0], ["Ga", 0.6715, 0.843, 0.0001], ["Ga", 0.5047, 0.0057, 0.0023], ["Ga", 0.671, 0.3404, 0.0024], ["Ga", 0.8394, 0.6751, 0.0002], ["Ga", 0.8359, 0.1694, 0.9992], ["N", 0.1706, 0.6743, 0.0153], ["N", 0.3364, 0.0052, 0.0151], ["N", 0.1699, 0.173, 0.013], ["N", 0.3339, 0.5032, 0.0147], ["N", 0.5034, 0.8375, 0.0152], ["N", 0.5037, 0.34, 0.0148], ["N", 0.6713, 0.6728, 0.0136], ["N", 0.8417, 0.0066, 0.0137], ["N", 0.6725, 0.1734, 0.015], ["N", 0.8383, 0.5085, 0.0152], ["N", 0.0021, 0.8406, 0.0142], ["N", 0.0037, 0.3378, 0.014], ["Ga", 0.1695, 0.6699, 0.0592], ["Ga", 0.3339, 0.0013, 0.0581], ["Ga", 0.1666, 0.1668, 0.0568], ["Ga", 0.3332, 0.4996, 0.0578], ["Ga", 0.5011, 0.8339, 0.0582], ["Ga", 0.4994, 0.3339, 0.058], ["Ga", 0.6669, 0.6675, 0.0574], ["Ga", 0.8352, 0.0005, 0.0572], ["Ga", 0.6678, 0.1672, 0.0582], ["Ga", 0.8321, 0.5012, 0.0593], ["Ga", 0.0001, 0.8351, 0.0576], ["Ga", 0.0006, 0.3313, 0.0584], ["N", 0.0, 0.5, 0.072], ["N", 0.1667, 0.8333, 0.072], ["N", 0.0, 0.0, 0.072], ["N", 0.1667, 0.3333, 0.072], ["N", 0.3333, 0.6667, 0.072], ["N", 0.3333, 0.1667, 0.072], ["N", 0.5, 0.5, 0.072], ["N", 0.6667, 0.8333, 0.072], ["N", 0.5, 0.0, 0.072], ["N", 0.6667, 0.3333, 0.072], ["N", 0.8333, 0.6667, 0.072], ["N", 0.8333, 0.1667, 0.072], ["Ga", 0.0, 0.5, 0.1156], ["Ga", 0.1667, 0.8333, 0.1156], ["Ga", 0.0, 0.0, 0.1156], ["Ga", 0.1667, 0.3333, 0.1156], ["Ga", 0.3333, 0.6667, 0.1156], ["Ga", 0.3333, 0.1667, 0.1156], ["Ga", 0.5, 0.5, 0.1156], ["Ga", 0.6667, 0.8333, 0.1156], ["Ga", 0.5, 0.0, 0.1156], ["Ga", 0.6667, 0.3333, 0.1156], ["Ga", 0.8333, 0.6667, 0.1156], ["Ga", 0.8333, 0.1667, 0.1156], ["N", 0.1667, 0.6667, 0.1298], ["N", 0.3333, 1.0, 0.1298], ["N", 0.1667, 0.1667, 0.1298], ["N", 0.3333, 0.5, 0.1298], ["N", 0.5, 0.8333, 0.1298], ["N", 0.5, 0.3333, 0.1298], ["N", 0.6667, 0.6667, 0.1298], ["N", 0.8333, 1.0, 0.1298], ["N", 0.6667, 0.1667, 0.1298], ["N", 0.8333, 0.5, 0.1298], ["N", 0.0, 0.8333, 0.1298], ["N", 1.0, 0.3333, 0.1298], ["Ga", 0.1667, 0.6667, 0.1734], ["Ga", 0.3333, 1.0, 0.1734], ["Ga", 0.1667, 0.1667, 0.1734], ["Ga", 0.3333, 0.5, 0.1734], ["Ga", 0.5, 0.8333, 0.1734], ["Ga", 0.5, 0.3333, 0.1734], ["Ga", 0.6667, 0.6667, 0.1734], ["Ga", 0.8333, 1.0, 0.1734], ["Ga", 0.6667, 0.1667, 0.1734], ["Ga", 0.8333, 0.5, 0.1734], ["Ga", 0.0, 0.8333, 0.1734], ["Ga", 1.0, 0.3333, 0.1734], ["N", 0.0, 0.5, 0.1876], ["N", 0.1667, 0.8333, 0.1876], ["N", 0.0, 0.0, 0.1876], ["N", 0.1667, 0.3333, 0.1876], ["N", 0.3333, 0.6667, 0.1876], ["N", 0.3333, 0.1667, 0.1876], ["N", 0.5, 0.5, 0.1876], ["N", 0.6667, 0.8333, 0.1876], ["N", 0.5, 0.0, 0.1876], ["N", 0.6667, 0.3333, 0.1876], ["N", 0.8333, 0.6667, 0.1876], ["N", 0.8333, 0.1667, 0.1876], ["Ga", 0.0, 0.5, 0.2311], ["Ga", 0.1667, 0.8333, 0.2311], ["Ga", 0.0, 0.0, 0.2311], ["Ga", 0.1667, 0.3333, 0.2311], ["Ga", 0.3333, 0.6667, 0.2311], ["Ga", 0.3333, 0.1667, 0.2311], ["Ga", 0.5, 0.5, 0.2311], ["Ga", 0.6667, 0.8333, 0.2311], ["Ga", 0.5, 0.0, 0.2311], ["Ga", 0.6667, 0.3333, 0.2311], ["Ga", 0.8333, 0.6667, 0.2311], ["Ga", 0.8333, 0.1667, 0.2311], ["N", 0.1667, 0.6667, 0.2454], ["N", 0.3333, 1.0, 0.2454], ["N", 0.1667, 0.1667, 0.2454], ["N", 0.3333, 0.5, 0.2454], ["N", 0.5, 0.8333, 0.2454], ["N", 0.5, 0.3333, 0.2454], ["N", 0.6667, 0.6667, 0.2454], ["N", 0.8333, 1.0, 0.2454], ["N", 0.6667, 0.1667, 0.2454], ["N", 0.8333, 0.5, 0.2454], ["N", 0.0, 0.8333, 0.2454], ["N", 1.0, 0.3333, 0.2454], ["H", 0.3333, 1.0, 0.2681], ["H", 0.1667, 0.1667, 0.2681], ["H", 0.3333, 0.5, 0.2681], ["H", 0.5, 0.8333, 0.2681], ["H", 0.6667, 0.6667, 0.2681], ["H", 0.6667, 0.1667, 0.2681], ["H", 0.8333, 0.5, 0.2681], ["H", 0.0, 0.8333, 0.2681], ["H", 1.0, 0.3333, 0.2681], ["O", 0.3164, 0.1552, 0.667], ["O", 0.7989, 0.9614, 0.7218], ["O", 0.6506, 0.3806, 0.7836], ["O", 0.6437, 0.3117, 0.6654], ["O", 0.3388, 0.2323, 0.8435], ["O", 0.1491, 0.8127, 0.7789], ["Lu", 0.2995, 0.3133, 0.6947], ["Lu", 0.6734, 0.6931, 0.9366], ["O", 0.5329, 0.8558, 0.7858], ["Lu", 0.6534, 0.9937, 0.6944], ["O", 0.4976, 0.8122, 0.7243], ["O", 0.0389, 0.0104, 0.9555], ["Lu", 0.0592, 0.6023, 0.8767], ["O", 0.4212, 0.0412, 0.78], ["O", 0.1686, 0.3511, 0.9567], ["O", 0.8152, 0.9627, 0.7806], ["O", 0.5297, 0.6041, 0.7821], ["Lu", 0.6663, 0.7601, 0.8692], ["O", 0.9638, 0.6122, 0.8335], ["Lu", 0.9488, 0.0336, 0.8746], ["Lu", 0.1636, 0.3677, 0.8716], ["O", 0.2559, 0.6436, 0.7827], ["O", 0.7469, 0.0243, 0.8772], ["Ga", 0.787, 0.5032, 0.9355], ["Lu", 0.7392, 0.2259, 0.8665], ["Lu", 0.6449, 0.7948, 0.7545], ["O", 0.4268, 0.2009, 0.8999], ["Lu", 0.3659, 0.8489, 0.7568], ["O", 0.8084, 0.1378, 0.6637], ["O", 0.1393, 0.0283, 0.8929], ["Lu", 0.9754, 0.112, 0.7483], ["O", 0.4983, 0.5309, 0.9601], ["O", 0.9551, 0.2944, 0.7294], ["O", 0.1965, 0.804, 0.8982], ["O", 0.7388, 0.2345, 0.9133], ["O", 0.0815, 0.0361, 0.7884], ["O", 0.0752, 0.2903, 0.7799], ["O", 0.9864, 0.8351, 0.7218], ["O", 0.8123, 0.6553, 0.6647], ["Lu", 0.6723, 0.4834, 0.6908], ["Lu", 0.7541, 0.5404, 0.8184], ["Lu", 0.4853, 0.1447, 0.6941], ["O", 0.3087, 0.975, 0.7214], ["O", 0.8459, 0.1772, 0.959], ["O", 0.836, 0.8869, 0.8366], ["Lu", 0.3263, 0.8382, 0.9375], ["O", 0.7601, 0.1894, 0.817], ["Ga", 0.1219, 0.6769, 0.8067], ["O", 0.8403, 0.831, 0.9029], ["O", 0.6637, 0.5111, 0.91], ["O", 0.4032, 0.0299, 0.8477], ["O", 0.3197, 0.4761, 0.7253], ["O", 0.8018, 0.4885, 0.7276], ["Lu", 0.7715, 0.3184, 0.7516], ["Lu", 0.3879, 0.8553, 0.8673], ["O", 0.6809, 0.8639, 0.9595], ["Lu", 0.4069, 0.6464, 0.8119], ["Lu", 0.2469, 0.0466, 0.7603], ["O", 0.6443, 0.3404, 0.848], ["Lu", 0.9778, 0.343, 0.8153], ["O", 0.2288, 0.6896, 0.8411], ["Lu", 0.8237, 0.8203, 0.6915], ["O", 0.3579, 0.1838, 0.9593], ["O", 0.1559, 0.8365, 0.6621], ["O", 0.2489, 0.4459, 0.8286], ["O", 0.1663, 0.8435, 0.9605], ["Ga", 0.9147, 0.8861, 0.7998], ["O", 0.3643, 0.2591, 0.7806], ["Lu", 0.2059, 0.1951, 0.9306], ["O", 0.4921, 0.9663, 0.9071], ["Lu", 0.1463, 0.9772, 0.6915], ["O", 0.8478, 0.7101, 0.7852], ["O", 0.5099, 0.0107, 0.9614], ["O", 0.525, 0.697, 0.9061], ["Lu", 0.4667, 0.6445, 0.6938], ["O", 0.4814, 0.4834, 0.6674], ["O", 0.1479, 0.3214, 0.6661], ["Lu", 0.5138, 0.4002, 0.8757], ["O", 0.0284, 0.2085, 0.905], ["O", 0.8478, 0.6753, 0.9579], ["O", 0.3251, 0.3775, 0.8995], ["O", 0.0325, 0.1898, 0.8409], ["O", 0.9938, 0.4977, 0.6646], ["Lu", 0.9666, 0.3119, 0.6826], ["O", 0.9573, 0.3763, 0.8634], ["Lu", 0.344, 0.5366, 0.931], ["Lu", 0.1483, 0.4774, 0.7507], ["O", 0.9692, 0.481, 0.7804], ["O", 0.1413, 0.647, 0.728], ["O", 0.1603, 0.1401, 0.7252], ["O", 0.6438, 0.148, 0.7231], ["O", 0.9849, 0.9796, 0.6655], ["Lu", 0.4903, 0.2016, 0.8115], ["O", 0.6868, 0.3608, 0.9618], ["O", 0.3211, 0.6745, 0.9609], ["O", 0.6414, 0.642, 0.7206], ["O", 0.4853, 0.3222, 0.7168], ["O", 0.5314, 0.8085, 0.8444], ["Lu", 0.0291, 0.8483, 0.9271], ["O", 0.6454, 0.8155, 0.6673], ["O", 0.4944, 0.9929, 0.6661], ["O", 0.6143, 0.5781, 0.8457], ["O", 0.9497, 0.5326, 0.9206], ["Ga", 0.3052, 0.091, 0.871], ["Lu", 0.6962, 0.9733, 0.8166], ["Lu", 0.9699, 0.6747, 0.7491], ["O", 0.3237, 0.6558, 0.6644], ["Lu", 0.2038, 0.2462, 0.8096], ["O", 0.1742, 0.5198, 0.9024], ["Lu", 0.1637, 0.6768, 0.6824], ["Lu", 0.5197, 0.4412, 0.7565], ["Lu", 0.5348, 0.1873, 0.9357], ["Lu", 0.691, 0.0169, 0.9275], ["Lu", 0.9718, 0.3415, 0.9285]]}, "structure_after_r2scan": {"lattice_angstrom": [[9.567, 5.524, 0.0], [-9.567, 5.524, 0.0], [0.0, 0.0, 44.944]], "sites_fractional": [["Ga", 0.9945, 0.497, 0.6228], ["Ga", 0.1619, 0.8324, 0.6213], ["Ga", 0.9948, 0.9951, 0.6245], ["Ga", 0.1619, 0.3279, 0.6241], ["Ga", 0.3306, 0.6628, 0.6226], ["Ga", 0.3289, 0.1623, 0.625], ["Ga", 0.4945, 0.494, 0.6253], ["Ga", 0.6603, 0.8275, 0.6248], ["Ga", 0.4954, 0.9951, 0.6253], ["Ga", 0.6608, 0.3254, 0.6246], ["Ga", 0.8289, 0.6623, 0.6236], ["Ga", 0.8241, 0.1572, 0.623], ["N", 0.163, 0.6634, 0.6093], ["N", 0.3318, 0.999, 0.6098], ["N", 0.1625, 0.1618, 0.6102], ["N", 0.3289, 0.4944, 0.61], ["N", 0.4969, 0.8306, 0.6098], ["N", 0.4949, 0.3289, 0.6104], ["N", 0.6599, 0.6613, 0.6103], ["N", 0.8277, 0.9928, 0.6099], ["N", 0.6608, 0.1611, 0.6095], ["N", 0.8272, 0.4943, 0.6099], ["N", 0.9935, 0.829, 0.6089], ["N", 0.9943, 0.328, 0.6103], ["Ga", 0.1664, 0.6662, 0.5661], ["Ga", 0.3343, 0.0009, 0.5666], ["Ga", 0.1664, 0.1658, 0.5669], ["Ga", 0.3332, 0.499, 0.5666], ["Ga", 0.5004, 0.8339, 0.5667], ["Ga", 0.4993, 0.3329, 0.567], ["Ga", 0.6654, 0.6661, 0.5669], ["Ga", 0.8326, 0.9986, 0.5667], ["Ga", 0.6656, 0.1661, 0.5665], ["Ga", 0.8321, 0.4992, 0.5666], ["Ga", 0.9986, 0.8329, 0.5661], ["Ga", 0.9994, 0.3325, 0.5666], ["N", 0.0, 0.5, 0.5523], ["N", 0.1667, 0.8333, 0.5523], ["N", 0.0, 0.0, 0.5523], ["N", 0.1667, 0.3333, 0.5523], ["N", 0.3333, 0.6667, 0.5523], ["N", 0.3333, 0.1667, 0.5523], ["N", 0.5, 0.5, 0.5523], ["N", 0.6667, 0.8333, 0.5523], ["N", 0.5, 0.0, 0.5523], ["N", 0.6667, 0.3333, 0.5523], ["N", 0.8333, 0.6667, 0.5523], ["N", 0.8333, 0.1667, 0.5523], ["Ga", 0.0, 0.5, 0.5087], ["Ga", 0.1667, 0.8333, 0.5087], ["Ga", 0.0, 0.0, 0.5087], ["Ga", 0.1667, 0.3333, 0.5087], ["Ga", 0.3333, 0.6667, 0.5087], ["Ga", 0.3333, 0.1667, 0.5087], ["Ga", 0.5, 0.5, 0.5087], ["Ga", 0.6667, 0.8333, 0.5087], ["Ga", 0.5, 0.0, 0.5087], ["Ga", 0.6667, 0.3333, 0.5087], ["Ga", 0.8333, 0.6667, 0.5087], ["Ga", 0.8333, 0.1667, 0.5087], ["N", 0.1667, 0.6667, 0.4945], ["N", 0.3333, 1.0, 0.4945], ["N", 0.1667, 0.1667, 0.4945], ["N", 0.3333, 0.5, 0.4945], ["N", 0.5, 0.8333, 0.4945], ["N", 0.5, 0.3333, 0.4945], ["N", 0.6667, 0.6667, 0.4945], ["N", 0.8333, 1.0, 0.4945], ["N", 0.6667, 0.1667, 0.4945], ["N", 0.8333, 0.5, 0.4945], ["N", 0.0, 0.8333, 0.4945], ["N", 1.0, 0.3333, 0.4945], ["Ga", 0.1667, 0.6667, 0.4509], ["Ga", 0.3333, 1.0, 0.4509], ["Ga", 0.1667, 0.1667, 0.4509], ["Ga", 0.3333, 0.5, 0.4509], ["Ga", 0.5, 0.8333, 0.4509], ["Ga", 0.5, 0.3333, 0.4509], ["Ga", 0.6667, 0.6667, 0.4509], ["Ga", 0.8333, 1.0, 0.4509], ["Ga", 0.6667, 0.1667, 0.4509], ["Ga", 0.8333, 0.5, 0.4509], ["Ga", 0.0, 0.8333, 0.4509], ["Ga", 1.0, 0.3333, 0.4509], ["N", 0.0, 0.5, 0.4367], ["N", 0.1667, 0.8333, 0.4367], ["N", 0.0, 0.0, 0.4367], ["N", 0.1667, 0.3333, 0.4367], ["N", 0.3333, 0.6667, 0.4367], ["N", 0.3333, 0.1667, 0.4367], ["N", 0.5, 0.5, 0.4367], ["N", 0.6667, 0.8333, 0.4367], ["N", 0.5, 0.0, 0.4367], ["N", 0.6667, 0.3333, 0.4367], ["N", 0.8333, 0.6667, 0.4367], ["N", 0.8333, 0.1667, 0.4367], ["Ga", 0.0, 0.5, 0.3931], ["Ga", 0.1667, 0.8333, 0.3931], ["Ga", 0.0, 0.0, 0.3931], ["Ga", 0.1667, 0.3333, 0.3931], ["Ga", 0.3333, 0.6667, 0.3931], ["Ga", 0.3333, 0.1667, 0.3931], ["Ga", 0.5, 0.5, 0.3931], ["Ga", 0.6667, 0.8333, 0.3931], ["Ga", 0.5, 0.0, 0.3931], ["Ga", 0.6667, 0.3333, 0.3931], ["Ga", 0.8333, 0.6667, 0.3931], ["Ga", 0.8333, 0.1667, 0.3931], ["N", 0.1667, 0.6667, 0.3789], ["N", 0.3333, 1.0, 0.3789], ["N", 0.1667, 0.1667, 0.3789], ["N", 0.3333, 0.5, 0.3789], ["N", 0.5, 0.8333, 0.3789], ["N", 0.5, 0.3333, 0.3789], ["N", 0.6667, 0.6667, 0.3789], ["N", 0.8333, 1.0, 0.3789], ["N", 0.6667, 0.1667, 0.3789], ["N", 0.8333, 0.5, 0.3789], ["N", 0.0, 0.8333, 0.3789], ["N", 1.0, 0.3333, 0.3789], ["H", 0.3333, 1.0, 0.3562], ["H", 0.1667, 0.1667, 0.3562], ["H", 0.3333, 0.5, 0.3562], ["H", 0.5, 0.8333, 0.3562], ["H", 0.6667, 0.6667, 0.3562], ["H", 0.6667, 0.1667, 0.3562], ["H", 0.8333, 0.5, 0.3562], ["H", 0.0, 0.8333, 0.3562], ["H", 1.0, 0.3333, 0.3562], ["Ga", 0.0059, 0.5057, 0.0084], ["Ga", 0.1701, 0.8409, 0.0007], ["Ga", 0.0075, 0.0053, 0.9962], ["Ga", 0.1722, 0.3386, 0.9981], ["Ga", 0.3389, 0.6699, 0.0012], ["Ga", 0.3401, 0.1712, 0.9993], ["Ga", 0.5031, 0.5038, 0.9998], ["Ga", 0.6726, 0.8418, 0.9997], ["Ga", 0.5053, 0.0041, 0.0019], ["Ga", 0.6723, 0.339, 0.0022], ["Ga", 0.8409, 0.6737, 0.0001], ["Ga", 0.8368, 0.1676, 0.9989], ["N", 0.172, 0.6734, 0.0152], ["N", 0.3377, 0.0045, 0.015], ["N", 0.1713, 0.1718, 0.0129], ["N", 0.3353, 0.502, 0.0146], ["N", 0.5047, 0.8365, 0.0151], ["N", 0.5051, 0.3388, 0.0147], ["N", 0.673, 0.6722, 0.0136], ["N", 0.8427, 0.0052, 0.0137], ["N", 0.6734, 0.1719, 0.0149], ["N", 0.8393, 0.5074, 0.0152], ["N", 0.0036, 0.8395, 0.0141], ["N", 0.0046, 0.3369, 0.0138], ["Ga", 0.1695, 0.6698, 0.0589], ["Ga", 0.3342, 0.0014, 0.0579], ["Ga", 0.1668, 0.1667, 0.0566], ["Ga", 0.3333, 0.4995, 0.0576], ["Ga", 0.5013, 0.8339, 0.058], ["Ga", 0.4994, 0.3338, 0.0577], ["Ga", 0.6672, 0.6677, 0.0572], ["Ga", 0.8353, 0.0002, 0.057], ["Ga", 0.6677, 0.1668, 0.0579], ["Ga", 0.8323, 0.5013, 0.059], ["Ga", 0.0002, 0.8351, 0.0574], ["Ga", 0.0006, 0.3312, 0.0582], ["N", 0.0, 0.5, 0.072], ["N", 0.1667, 0.8333, 0.072], ["N", 0.0, 0.0, 0.072], ["N", 0.1667, 0.3333, 0.072], ["N", 0.3333, 0.6667, 0.072], ["N", 0.3333, 0.1667, 0.072], ["N", 0.5, 0.5, 0.072], ["N", 0.6667, 0.8333, 0.072], ["N", 0.5, 0.0, 0.072], ["N", 0.6667, 0.3333, 0.072], ["N", 0.8333, 0.6667, 0.072], ["N", 0.8333, 0.1667, 0.072], ["Ga", 0.0, 0.5, 0.1156], ["Ga", 0.1667, 0.8333, 0.1156], ["Ga", 0.0, 0.0, 0.1156], ["Ga", 0.1667, 0.3333, 0.1156], ["Ga", 0.3333, 0.6667, 0.1156], ["Ga", 0.3333, 0.1667, 0.1156], ["Ga", 0.5, 0.5, 0.1156], ["Ga", 0.6667, 0.8333, 0.1156], ["Ga", 0.5, 0.0, 0.1156], ["Ga", 0.6667, 0.3333, 0.1156], ["Ga", 0.8333, 0.6667, 0.1156], ["Ga", 0.8333, 0.1667, 0.1156], ["N", 0.1667, 0.6667, 0.1298], ["N", 0.3333, 1.0, 0.1298], ["N", 0.1667, 0.1667, 0.1298], ["N", 0.3333, 0.5, 0.1298], ["N", 0.5, 0.8333, 0.1298], ["N", 0.5, 0.3333, 0.1298], ["N", 0.6667, 0.6667, 0.1298], ["N", 0.8333, 1.0, 0.1298], ["N", 0.6667, 0.1667, 0.1298], ["N", 0.8333, 0.5, 0.1298], ["N", 0.0, 0.8333, 0.1298], ["N", 1.0, 0.3333, 0.1298], ["Ga", 0.1667, 0.6667, 0.1734], ["Ga", 0.3333, 1.0, 0.1734], ["Ga", 0.1667, 0.1667, 0.1734], ["Ga", 0.3333, 0.5, 0.1734], ["Ga", 0.5, 0.8333, 0.1734], ["Ga", 0.5, 0.3333, 0.1734], ["Ga", 0.6667, 0.6667, 0.1734], ["Ga", 0.8333, 1.0, 0.1734], ["Ga", 0.6667, 0.1667, 0.1734], ["Ga", 0.8333, 0.5, 0.1734], ["Ga", 0.0, 0.8333, 0.1734], ["Ga", 1.0, 0.3333, 0.1734], ["N", 0.0, 0.5, 0.1876], ["N", 0.1667, 0.8333, 0.1876], ["N", 0.0, 0.0, 0.1876], ["N", 0.1667, 0.3333, 0.1876], ["N", 0.3333, 0.6667, 0.1876], ["N", 0.3333, 0.1667, 0.1876], ["N", 0.5, 0.5, 0.1876], ["N", 0.6667, 0.8333, 0.1876], ["N", 0.5, 0.0, 0.1876], ["N", 0.6667, 0.3333, 0.1876], ["N", 0.8333, 0.6667, 0.1876], ["N", 0.8333, 0.1667, 0.1876], ["Ga", 0.0, 0.5, 0.2311], ["Ga", 0.1667, 0.8333, 0.2311], ["Ga", 0.0, 0.0, 0.2311], ["Ga", 0.1667, 0.3333, 0.2311], ["Ga", 0.3333, 0.6667, 0.2311], ["Ga", 0.3333, 0.1667, 0.2311], ["Ga", 0.5, 0.5, 0.2311], ["Ga", 0.6667, 0.8333, 0.2311], ["Ga", 0.5, 0.0, 0.2311], ["Ga", 0.6667, 0.3333, 0.2311], ["Ga", 0.8333, 0.6667, 0.2311], ["Ga", 0.8333, 0.1667, 0.2311], ["N", 0.1667, 0.6667, 0.2454], ["N", 0.3333, 1.0, 0.2454], ["N", 0.1667, 0.1667, 0.2454], ["N", 0.3333, 0.5, 0.2454], ["N", 0.5, 0.8333, 0.2454], ["N", 0.5, 0.3333, 0.2454], ["N", 0.6667, 0.6667, 0.2454], ["N", 0.8333, 1.0, 0.2454], ["N", 0.6667, 0.1667, 0.2454], ["N", 0.8333, 0.5, 0.2454], ["N", 0.0, 0.8333, 0.2454], ["N", 1.0, 0.3333, 0.2454], ["H", 0.3333, 1.0, 0.2681], ["H", 0.1667, 0.1667, 0.2681], ["H", 0.3333, 0.5, 0.2681], ["H", 0.5, 0.8333, 0.2681], ["H", 0.6667, 0.6667, 0.2681], ["H", 0.6667, 0.1667, 0.2681], ["H", 0.8333, 0.5, 0.2681], ["H", 0.0, 0.8333, 0.2681], ["H", 1.0, 0.3333, 0.2681], ["O", 0.3177, 0.154, 0.6669], ["O", 0.8037, 0.9623, 0.7215], ["O", 0.6627, 0.3736, 0.7863], ["O", 0.6437, 0.3121, 0.6652], ["O", 0.345, 0.2272, 0.8436], ["O", 0.1516, 0.8079, 0.7784], ["Lu", 0.2994, 0.3129, 0.6951], ["Lu", 0.6781, 0.6883, 0.9365], ["O", 0.5395, 0.852, 0.7857], ["Lu", 0.659, 0.9963, 0.6945], ["O", 0.5021, 0.8138, 0.7239], ["O", 0.0406, 0.0059, 0.9555], ["Lu", 0.0612, 0.5987, 0.8767], ["O", 0.4274, 0.0388, 0.7802], ["O", 0.1698, 0.3468, 0.9567], ["O", 0.8204, 0.9578, 0.7804], ["O", 0.526, 0.5938, 0.7792], ["Lu", 0.6683, 0.7541, 0.869], ["O", 0.9702, 0.63, 0.8358], ["Lu", 0.9535, 0.0286, 0.8743], ["Lu", 0.1701, 0.3651, 0.8713], ["O", 0.2639, 0.6435, 0.782], ["O", 0.7506, 0.018, 0.8761], ["Ga", 0.7926, 0.4988, 0.9358], ["Lu", 0.7433, 0.2208, 0.8664], ["Lu", 0.6481, 0.7905, 0.754], ["O", 0.4374, 0.1944, 0.8988], ["Lu", 0.3741, 0.8478, 0.7578], ["O", 0.8151, 0.1451, 0.664], ["O", 0.1443, 0.0263, 0.8933], ["Lu", 0.9799, 0.1091, 0.7485], ["O", 0.5025, 0.5259, 0.9599], ["O", 0.9546, 0.2919, 0.7309], ["O", 0.1967, 0.8008, 0.898], ["O", 0.7425, 0.2272, 0.9132], ["O", 0.0858, 0.0307, 0.788], ["O", 0.0822, 0.2877, 0.7796], ["O", 0.986, 0.8274, 0.7208], ["O", 0.8118, 0.6527, 0.6641], ["Lu", 0.6718, 0.4832, 0.6907], ["Lu", 0.7621, 0.5372, 0.8203], ["Lu", 0.4869, 0.1452, 0.6946], ["O", 0.3102, 0.9691, 0.721], ["O", 0.8481, 0.1712, 0.9589], ["O", 0.8404, 0.8804, 0.8364], ["Lu", 0.3279, 0.8312, 0.9371], ["O", 0.7641, 0.1839, 0.8165], ["Ga", 0.1197, 0.6684, 0.8066], ["O", 0.8433, 0.8281, 0.903], ["O", 0.6716, 0.5079, 0.9098], ["O", 0.4074, 0.0237, 0.8475], ["O", 0.3016, 0.4804, 0.7201], ["O", 0.7829, 0.4808, 0.7315], ["Lu", 0.7763, 0.3109, 0.7529], ["Lu", 0.3879, 0.8467, 0.8667], ["O", 0.6821, 0.8585, 0.9592], ["Lu", 0.4126, 0.6388, 0.8112], ["Lu", 0.2534, 0.0437, 0.7605], ["O", 0.6521, 0.3387, 0.8489], ["Lu", 0.9834, 0.3344, 0.8156], ["O", 0.2276, 0.6786, 0.8407], ["Lu", 0.8254, 0.8192, 0.6912], ["O", 0.3604, 0.1808, 0.959], ["O", 0.1565, 0.8333, 0.6619], ["O", 0.2537, 0.4398, 0.8281], ["O", 0.1692, 0.8397, 0.9603], ["Ga", 0.9186, 0.8799, 0.7998], ["O", 0.3767, 0.2575, 0.7805], ["Lu", 0.2048, 0.1898, 0.9308], ["O", 0.4945, 0.9549, 0.9066], ["Lu", 0.1484, 0.9752, 0.6916], ["O", 0.8421, 0.702, 0.7849], ["O", 0.5096, 0.0057, 0.9611], ["O", 0.5288, 0.6874, 0.906], ["Lu", 0.4682, 0.6461, 0.6931], ["O", 0.4824, 0.4828, 0.667], ["O", 0.1478, 0.3159, 0.6652], ["Lu", 0.5184, 0.3958, 0.8761], ["O", 0.0309, 0.2039, 0.9046], ["O", 0.8524, 0.6717, 0.9579], ["O", 0.3279, 0.369, 0.8998], ["O", 0.0394, 0.1839, 0.8405], ["O", 0.0021, 0.4993, 0.6644], ["Lu", 0.9745, 0.3153, 0.6839], ["O", 0.9613, 0.3732, 0.863], ["Lu", 0.3479, 0.5315, 0.9307], ["Lu", 0.1529, 0.4762, 0.7508], ["O", 0.9775, 0.4861, 0.7841], ["O", 0.1223, 0.6284, 0.7279], ["O", 0.1632, 0.1373, 0.7252], ["O", 0.6476, 0.151, 0.7228], ["O", 0.9875, 0.977, 0.665], ["Lu", 0.4969, 0.1968, 0.8122], ["O", 0.6911, 0.3565, 0.9618], ["O", 0.3228, 0.6681, 0.9609], ["O", 0.6449, 0.6434, 0.719], ["O", 0.4837, 0.3232, 0.7168], ["O", 0.5332, 0.8018, 0.844], ["Lu", 0.0327, 0.8443, 0.9267], ["O", 0.6491, 0.8191, 0.6666], ["O", 0.5006, 0.9973, 0.6659], ["O", 0.6127, 0.5714, 0.8451], ["O", 0.9551, 0.5262, 0.9213], ["Ga", 0.3093, 0.0849, 0.8711], ["Lu", 0.7013, 0.9687, 0.8169], ["Lu", 0.9683, 0.6718, 0.7495], ["O", 0.3276, 0.6601, 0.6635], ["Lu", 0.2124, 0.2426, 0.8091], ["O", 0.1824, 0.5194, 0.9019], ["Lu", 0.1695, 0.6786, 0.6836], ["Lu", 0.5495, 0.4393, 0.7575], ["Lu", 0.5388, 0.1832, 0.9358], ["Lu", 0.694, 0.0093, 0.9261], ["Lu", 0.9747, 0.3348, 0.9284]]}, "definitions": "The barrier for holes is the channel's valence edge less the insulator's, and that for electrons is the insulator's conduction edge less the channel's. By our own rule, the glass's valence edge passes over one filled level for every 20 anions, which in oxides usually puts it 0.2 to 0.7 eV under the highest, and with nitrogen can put it further. Its conduction edge passes over up to as many empty levels that are spread over fewer than ten atoms.", "run_times": ["r²SCAN and HSE06 on the channel's crystal (4 atoms): 11 s on 16 vCPUs (Intel Xeon).", "melt, quench and vibrations of the glass with PET-MAD, 6 runs (100 atoms): 2,247 to 3,230 s each on 4 vCPUs (AMD EPYC).", "r²SCAN relaxation of the glass in the DFT code, 6 runs (100 atoms): 243 to 832 s each on 16 vCPUs (AMD EPYC, Intel Xeon).", "levels of the glass in the DFT code, once with HSE06 and twice with dielectric-dependent PBE0, 6 runs (100 atoms): 797 to 1,416 s each on 16 vCPUs (Intel Xeon).", "melt and quench of the insulator on the channel with PET-MAD, 10 runs (282 atoms): 1,160 to 3,391 s each on 16 vCPUs (AMD EPYC).", "r²SCAN relaxation of the stack in the DFT code, 10 runs (372 atoms): 436 to 831 s each on 16 vCPUs (Intel Xeon)."]}